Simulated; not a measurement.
{"formula": "Ga2Ge2O7", "space_group": "P2_1/c", "property": "dielectric response", "method": {"name": "r²SCAN perturbation theory, at 0 K", "program": "dft", "known_error": "In our tests against measurements, in r²SCAN, electronic permittivities of main-group and closed-shell compounds were typically 4% too high (65 crystals), and static ones under 20 were 4% off (85, mostly measured at room temperature)."}, "notes": ["The indices and the reflectance, at normal incidence, hold well below the gap and above the vibrations, and the polarisability is by Clausius and Mossotti's relation. A single permittivity is a mean over directions, and the single index and the reflectance follow from the mean electronic permittivity. The principal indices are listed lowest first, and the birefringence is their spread.", "Tensors have x along a and y in the plane of a and b, and a Born tensor is that of the atom at its site's listed position, with a row for each direction of the field. An element's sites are numbered in the structure's order.", "The listed frequencies are harmonic, at Γ and transverse, with each degenerate set given once. Stability away from Γ wasn't calculated.", "The remaining notes are on the crystal's structure and ground state.", "The gap in r²SCAN is typically 20 to 30% too narrow, by our tests."], "caution": "The crystal's structure or ground state is in some doubt; see the notes after the results.", "values": {"static_permittivity": 11.3, "electronic_permittivity": 3.35, "ionic_permittivity": 7.92, "refractive_index": 1.83, "principal_refractive_indices": [1.825, 1.83, 1.834], "birefringence": 0.009, "reflectance_below_the_gap": 0.086, "electronic_polarisability_Å3_per_formula_unit": 13.8, "static_permittivity_tensor": [[10.7, 0, 2.9], [0, 11.5, 0], [2.9, 0, 11.7]], "electronic_permittivity_tensor": [[3.34, 0, 0.01], [0, 3.36, 0], [0.01, 0, 3.34]], "born_charges_e": [{"site": "Ga", "mean": 3.14, "tensor": [[2.9, 0.26, 0.01], [0.04, 3.05, 0.07], [0.17, -0.22, 3.47]]}, {"site": "Ge", "mean": 3.53, "tensor": [[3.65, 0.24, 0.08], [0.04, 3.7, 0.1], [-0.05, -0.2, 3.25]]}, {"site": "O1", "mean": -1.95, "tensor": [[-2.0, 0.74, 0.78], [0.69, -2.0, -0.68], [0.87, -0.78, -1.84]]}, {"site": "O2", "mean": -1.98, "tensor": [[-2.06, -0.57, -0.23], [-0.65, -1.75, -0.02], [-0.37, -0.1, -2.14]]}, {"site": "O3", "mean": -1.71, "tensor": [[-1.39, 0.33, 0.15], [0.36, -2.27, -0.32], [0.15, -0.34, -1.47]]}, {"site": "O4", "mean": -2.0, "tensor": [[-2.1, -0.57, -0.4], [-0.56, -1.73, -0.17], [-0.34, -0.16, -2.18]]}], "infrared_active_frequencies_cm-1": [62, 67, 94, 111, 132, 161, 165, 181, 188, 205, 205, 244, 265, 284, 295, 325, 329, 351, 381, 437, 469, 494, 520, 554, 572, 677, 716, 805, 829, 860, 903, 1029, 1051], "permittivity_that_each_adds": [0.58, 1.41, 0.01, 0.54, 0.1, 0.15, 0.17, 1.57, 0.0, 0.0, 0.15, 0.05, 0.63, 0.3, 0.01, 0.1, 0.2, 0.05, 0.02, 0.07, 0.66, 0.12, 0.08, 0.06, 0.1, 0.38, 0.16, 0.0, 0.02, 0.07, 0.06, 0.03, 0.04], "other_optical_frequencies_cm-1": [81, 97, 135, 139, 150, 169, 193, 210, 258, 267, 297, 308, 313, 330, 350, 350, 381, 411, 434, 469, 510, 538, 566, 598, 679, 773, 812, 830, 872, 874], "highest_polar_longitudinal_frequency_cm-1": 1079}, "structure": {"cell": {"a": 4.984, "b": 9.688, "c": 5.583, "beta": 103.08}, "sites": [["Ga", "4e", 0.3407, 0.1859, 0.6564], ["Ge", "4e", 0.1577, 0.6033, 0.323], ["O", "2a", 0, 0, 0], ["O", "4e", 0.1005, 0.2186, 0.3253], ["O", "4e", 0.3073, 0.5012, 0.1384], ["O", "4e", 0.42, 0.7096, 0.5006]], "relaxed_in": "r²SCAN", "starting_structure": "a calculated one from the Alexandria database"}, "ground_state": {"method": "r²SCAN", "program": "dft", "energy_above_hull_meV_per_atom": 56, "magnetic_order": "none"}, "notes_on_the_results": {"notes": ["Of the 7.92 that the ions add to the mean permittivity, 1.57 comes from the vibration at 181 cm⁻¹ (kinetic energy 59% O and 33% Ga), 1.41 from that at 67 cm⁻¹ (86% O) and 0.66 from that at 469 cm⁻¹ (81% O and 11% Ga). The lowest vibration that adds 0.1 or more is at 62 cm⁻¹ (90% O), and adds 0.58. The polar vibrations' mean frequency, weighted by what each adds and taken over inverse squares, is 114 cm⁻¹.", "The lowest optical vibration's kinetic energy is 90% O, and the highest one's 93% O.", "The structure's symmetry forbids piezoelectricity.", "The remaining notes are on the crystal's structure and ground state.", "Another structure of this formula, one built by analogy in space group C2/c, lies 20 meV per atom below the crystal."]}, "run_times": {"this_property": ["r²SCAN DFPT Γ-point phonons, permittivity and Born charges with their ground state (22 atoms, 40 k-points, further k-points of its own for the field's response): 81 s on 16 vCPUs (AMD EPYC)."]}}